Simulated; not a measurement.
{"formula": "Y6Ge2As3Se", "space_group": "C2/m", "property": "Bader charges", "method": {"name": "r²SCAN, with Bader's analysis of the density", "program": "our DFT code", "known_error": "In our tests on over 100 crystals, our DFT code's and VASP's mean charges of an element differed by 0.01 e in the median, and by about 0.3 e at most, in perchlorates, where our DFT code's match a calculation with all the electrons."}, "notes": ["Sites are numbered by element in the order of the structure's list, and are given only where an element's atoms differ by 0.05 e or more.", "A Bader charge is not an oxidation state: in a salt it's usually smaller, and in an alloy it also counts how the atoms share the space.", "Our own script averages the atoms' charges, and gives any maximum of the density on a bond between two like atoms of a non-metal or metalloid to those atoms.", "Electrons between the atoms, as in an electride, count as an atom's unless the density has a maximum there."], "values": {"mean_charges_e": {"Y": 1.78, "Ge": -1.86, "As": -1.82, "Se": -1.47}, "charges_of_unlike_sites_e": {"Y1": 1.75, "Y2": 1.77, "Y3": 1.81}, "mean_basin_volumes_Å3": {"Y": 15.9, "Ge": 34.8, "As": 33.6, "Se": 32.4}}, "structure": {"cell": {"a": 18.057, "b": 4.069, "c": 8.352, "beta": 103.49}, "sites": [["Y", "4i", 0.1669, 0, 0.0864], ["Y", "4i", 0.1688, 0, 0.5834], ["Y", "4i", 0.4987, 0, 0.242], ["Ge", "4i", 0.334, 0, 0.1682], ["As", "2a", 0, 0, 0], ["As", "4i", 0.3358, 0, 0.6651], ["Se", "2c", 0, 0, 0.5]], "relaxed_in": "r²SCAN", "starting_structure": "a calculated one from the Alexandria database"}, "ground_state": {"method": "r²SCAN", "program": "our DFT code", "energy_above_hull_meV_per_atom": 47, "magnetic_order": "none"}, "run_times": {"this_property": ["Our DFT code, r²SCAN single point with Bader charges (12 atoms, 288 k-points): 17 s on 16 vCPUs (AMD EPYC)."]}}